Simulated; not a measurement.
{"defect": "a vacancy of C", "place": "5.9 Å into the 4H-SiC from interface 2, the C face, (000-1), of 4H-SiC under Al₂O₃", "stack": "Al₂O₃ on 4H-SiC(0001)", "series": ["the C vacancy in a stack of Al₂O₃ on 4H-SiC(0001), by its depth at interface 1, the Si face, (0001), of 4H-SiC under Al₂O₃"], "model": "The clean cell has 285 atoms and is 11.1 × 11.1 Å in the plane. It repeats 12 Å of 4H-SiC and 12 Å of amorphous Al₂O₃, with no vacuum. The cell is a periodic stack of 12 Å of 4H-SiC(0001), at its own r²SCAN lattice in the plane, and 12 Å of amorphous Al₂O₃, of about 3.1 g/cm³. The channel's two faces have 13 Si–O, 7 C–Al, 6 C–O, 2 C–H and 2 Si–H bonds. The film has just enough oxygen to close every shell. The learned potentials NEP89 and PET-MAD melted the film and cooled it over about 90 ps, with restraints that kept the faces' chosen bonds, the layers and a small dipole, and kept it from crystallising. It was chosen from several such quenches for a clean gap and a weak field in the channel, in r²SCAN. r²SCAN made and undid 12 defects in it, to let it settle, and relaxed its atoms and its period. A real interface has many local structures, and this is only one model. The disorder of so small a cell leaves a built-in field of about 0.9 V/nm in the film, in HSE06, which shifts its levels with depth.", "method": "Plane-wave PAW DFT in our DFT code, with waves that fade out about a cutoff of 510 eV and end at 561, the one k-point (¼, ¼, ¼) and 0.01 eV of Gaussian smearing. The meta-GGA r²SCAN and the screened hybrid HSE06 each relaxed all the atoms, at a fixed lattice. The learned potential PET-MAD, which knows no charge, relaxed 78 starts near this site and proposed 30 forms. Rough neutral single points, and then the relaxed states' orbitals, suggested which charges could be stable with the Fermi level between about -0.2 and 3.1 eV on HSE06's scale below. No charge past ±4 was tried, nor past ±2 in a cell that differs from the clean one only by an O atom or an added H. r²SCAN relaxed the likeliest forms, and some that were built by rule, with the charge +4, +3, +2, +1, 0, −1, −2, −3 or −4. In each charge that it held, it also relaxed any new form among the lowest two that another learned potential found from those forms and 32 or more distortions. That search had two rounds, whose starts and forms are counted together, repeats included. The second had more and other distortions, and handed up to twice as many forms to r²SCAN. HSE06 relaxed the lowest of them and further starts, with the charge +2, +1, 0, −1 or −2. Each charge's lowest state was then solved again, in every functional, with a free spin and a search for lower electronic states. A charge counts only if it stays at the defect. Its periodic images are removed by this study's own solution of Komsa and Pasquarello's model, with a Gaussian charge and a fitted dipole between layers of calculated permittivity, lined up at the far atoms. As a check, HSE06 relaxed each state again in a cell of twice the area, without that search. A layer's band edges are calculated apart, in the same functional on a k-mesh, and lined up by the potential at its inner atoms. They are the bulk material's, and lack a thin layer's confinement, though a monolayer's are those of the lone sheet. A crystal's have r²SCAN's shift from spin–orbit coupling, which nothing else has, and a glass's lie in the tails of its bands. No energy has vibrations or temperature.", "known_errors": "Against 10 measured levels of dangling bonds at Si and SiC under SiO₂, HSE06 was 0.58 eV off on average (28% of the gap). That failed our check, as it did no better between like cases than predicting no change. On Si its +1/0 levels were on average 0.31 eV too low (28%), and its 0/−1 levels 0.13 eV too high (12%). On SiC those of a C adatom over a second-layer C, which may not be the measured centre, were 2.01 eV too high (62%). On the hollow site, which was tried afterwards, its +1/0 level was 0.43 eV too low (13%), and its 0/−1 level 0.92 eV too high (28%). Against 46 measured levels of main-group defects in bulk crystals, placed in the middle of such stacks' channels, HSE06 gave a value for 43, and was 0.13 eV off on average (7% of the gap). That missed our marks, but beat predicting no change between like cases. Against 24 measured levels of transition metals placed likewise, HSE06 was 0.18 eV off on average (13% of the gap). That passed our check. Against 9 measured levels in insulators, which are less surely assigned, HSE06 gave a value for 7, and was 0.54 eV off on average (8% of the insulator's calculated gap), mostly too low. That missed our marks, but beat predicting no change between like cases. Against 36 measured valence offsets at insulators, HSE06 was 0.73 eV off on average (36% of their size), mostly too low. That missed our marks, but beat predicting no change between like cases. HSE06's isotropic hyperfine couplings were a median of 22% from 9 measured ones. That missed our marks, but beat predicting no change between like cases. This stack's HSE06 barrier for holes from 4H-SiC into amorphous Al₂O₃, at its (0001) face, is 0.25 eV (14%) under one laboratory's measurement. This stack's HSE06 barrier for electrons from 4H-SiC into amorphous Al₂O₃, at its (0001) face, is 0.89 eV (57%) under one laboratory's measurement. A 4×4 k-mesh moved r²SCAN's formation energies of seven defects by up to 0.03 eV (about 1%) in a stack on Si that is 12 Å wide, and a Si vacancy's by 0.18 eV (about 5%) in one of 11 Å. The search for forms had one round unless the method says two, and it can miss a lower one, above all in a glass. After one round, a harder search put some charge over 0.1 eV lower in r²SCAN in 18 of 70 random defects, by 0.55 eV on average (19% of those formation energies) and up to 1.3. After two, a third round did so in 8 of 50 others, by 0.47 eV on average (23% of those formation energies) and up to 1.0. A state with fewer than two unpaired electrons had our DFT code's light search for lower electronic states, and its standard one lowered none of 180 such states. In 139 defects, VASP's r²SCAN levels on the same structures differed by 0.02 eV on average (0.8% of the first layer's HSE06 gap).", "notes": ["In HSE06 the conduction band of amorphous Al₂O₃ reaches into the gap of 4H-SiC, to 2.87 eV, so a level or a Fermi level over that lies in that band."], "conventions": "Edges, levels and orbitals count from each functional's own valence edge of 4H-SiC, where that layer comes nearest to the defect. A formation energy has the Fermi level there, and exchanges atoms with graphite. A solid element has its r²SCAN structure, a dense k-mesh, and no spin unless it's Cr, Mn, Fe, Co or Ni. Atoms keep their numbers in the clean stack. The near atoms' places count from the defect's centre, with z across the layers. Each is at its periodic image nearest that, so a bond may cross the cell's edge. An IAO charge is an atom's charge in our DFT code's intrinsic atomic orbitals. A distortion includes any shift of whole layers against each other, which so small a cell can exaggerate.", "the_site_in_the_clean_stack_in_HSE06": {"atoms": [{"atom": "C63", "bonds_angstrom": ["Si 1.874", "Si 1.878", "Si 1.882", "Si 1.884"], "bond_angles_degrees": [108.2, 108.9, 109.0, 110.2, 110.3, 110.3], "iao_charge": -1.07}], "distances_between_its_neighbours_angstrom": [3.04, 3.05, 3.06, 3.09, 3.09, 3.09]}, "band_edges_eV": {"HSE06": {"4H-SiC": {"valence": 0.0, "conduction": 3.13}, "amorphous Al₂O₃": {"valence": -2.57, "conduction": 2.87}}, "HISS": {"4H-SiC": {"valence": 0.0, "conduction": 3.67}, "amorphous Al₂O₃": {"valence": -2.9, "conduction": 3.61}}, "TASK": {"4H-SiC": {"valence": 0.0, "conduction": 2.96}, "amorphous Al₂O₃": {"valence": -2.39, "conduction": 3.73}}, "r²SCAN": {"4H-SiC": {"valence": 0.0, "conduction": 2.6}, "amorphous Al₂O₃": {"valence": -2.14, "conduction": 2.24}}, "G₀W₀ from HSE06, in the bulk crystal, on HSE06's scale, with no like correction to the defect's levels": {"known_error": "G₀W₀'s edges aren't shown to be better than the hybrids'. It has no vertex terms or vibrations, its gap of Si is 1.41 eV, or 26% over the 1.12 measured at room temperature, and a start from r²SCAN made seven crystals' gaps 6 to 15% narrower.", "4H-SiC": {"valence": -0.68, "conduction": 3.01}}}, "lowest held charges as the Fermi level rises through the gap of 4H-SiC": {"HSE06": ["+2", "+1", "0", "−2"], "HISS": ["+2", "+1", "0", "−2"], "TASK": ["+2", "+1", "0", "−2"], "r²SCAN": ["+2", "+1", "0", "−1", "−2"]}, "charge_transition_levels": [{"charges": "+2/+1", "eV": {"HSE06": 1.57, "HISS": 1.93, "TASK": 1.31, "r²SCAN": 1.15}, "against 4H-SiC": {"in the gap": ["HSE06", "HISS", "TASK", "r²SCAN"]}, "in_HSE06": {"both_charges_can_be_the_lowest": true, "mass_weighted_distortion_angstrom_root_u": 2.1, "from the edges of 4H-SiC, eV": {"over_valence": 1.57, "under_conduction": 1.56}, "from the edges of amorphous Al₂O₃, eV": {"over_valence": 4.14, "under_conduction": 1.29}, "at the fixed atoms of charge +2": {"vertical_level_eV": 2.11, "relaxation_energy_eV": 0.53}, "at the fixed atoms of charge +1": {"vertical_level_eV": 0.92, "relaxation_energy_eV": 0.65}, "eV in a cell of twice the area": 1.62}}, {"charges": "+1/0", "eV": {"HSE06": 1.67, "HISS": 2.05, "TASK": 1.4, "r²SCAN": 1.39}, "against 4H-SiC": {"in the gap": ["HSE06", "HISS", "TASK", "r²SCAN"]}, "in_HSE06": {"both_charges_can_be_the_lowest": true, "mass_weighted_distortion_angstrom_root_u": 2.1, "from the edges of 4H-SiC, eV": {"over_valence": 1.67, "under_conduction": 1.46}, "from the edges of amorphous Al₂O₃, eV": {"over_valence": 4.24, "under_conduction": 1.2}, "at the fixed atoms of charge +1": {"vertical_level_eV": 2.34, "relaxation_energy_eV": 0.67}, "at the fixed atoms of charge 0": {"vertical_level_eV": 0.95, "relaxation_energy_eV": 0.72}, "eV in a cell of twice the area": 1.69}}, {"charges": "0/−1", "eV": {"HSE06": 2.85, "HISS": 3.28, "TASK": 2.6, "r²SCAN": 2.36}, "against 4H-SiC": {"in the gap": ["HSE06", "HISS", "TASK", "r²SCAN"]}, "in_HSE06": {"both_charges_can_be_the_lowest": false, "note": "The two charges differ in their bonds, so the distortion and any relaxation energy include that rebonding, which may have a barrier.", "from the edges of 4H-SiC, eV": {"over_valence": 2.85, "under_conduction": 0.28}, "from the edges of amorphous Al₂O₃, eV": {"over_valence": 5.42, "under_conduction": 0.02}, "at the fixed atoms of charge 0": {"vertical_level_eV": 3.36, "relaxation_energy_eV": 0.51}, "at the fixed atoms of charge −1": {"vertical_level_eV": 2.11, "relaxation_energy_eV": 0.74}, "eV in a cell of twice the area": 2.86}}, {"charges": "0/−2", "eV": {"HSE06": 2.82, "HISS": 3.23, "TASK": 2.49, "r²SCAN": 2.37}, "against 4H-SiC": {"in the gap": ["HSE06", "HISS", "TASK", "r²SCAN"]}, "in_HSE06": {"both_charges_can_be_the_lowest": true, "mass_weighted_distortion_angstrom_root_u": 4.7, "note": "The two charges differ in their bonds, so the distortion and any relaxation energy include that rebonding, which may have a barrier.", "from the edges of 4H-SiC, eV": {"over_valence": 2.82, "under_conduction": 0.32}, "from the edges of amorphous Al₂O₃, eV": {"over_valence": 5.39, "under_conduction": 0.05}, "eV in a cell of twice the area": 2.79}}, {"charges": "−1/−2", "eV": {"HSE06": 2.78, "HISS": 3.19, "TASK": 2.39, "r²SCAN": 2.39}, "against 4H-SiC": {"in the gap": ["HSE06", "HISS", "TASK", "r²SCAN"]}, "in_HSE06": {"both_charges_can_be_the_lowest": false, "mass_weighted_distortion_angstrom_root_u": 2.6, "note": "The two charges differ in their bonds, so the distortion and any relaxation energy include that rebonding, which may have a barrier.", "from the edges of 4H-SiC, eV": {"over_valence": 2.78, "under_conduction": 0.35}, "from the edges of amorphous Al₂O₃, eV": {"over_valence": 5.35, "under_conduction": 0.08}, "at the fixed atoms of charge −1": {"vertical_level_eV": 3.55, "relaxation_energy_eV": 0.77}, "at the fixed atoms of charge −2": {"vertical_level_eV": 2.18, "relaxation_energy_eV": 0.61}, "eV in a cell of twice the area": 2.72}}], "U = E(q+1) + E(q−1) − 2E(q), in eV, by q": {"+1": {"HSE06": 0.1, "HISS": 0.13, "TASK": 0.08, "r²SCAN": 0.24}, "0": {"HSE06": 1.18, "HISS": 1.23, "TASK": 1.2, "r²SCAN": 0.96}, "−1": {"HSE06": -0.07, "HISS": -0.09, "TASK": -0.2, "r²SCAN": 0.04}}, "charge_states": [{"charge": "+2", "formation_energy_eV": {"HSE06": 1.58, "HISS": 1.36, "r²SCAN": 2.36}, "in_HSE06": {"net_spin_moment_mu_B": 0, "atoms": [{"atom": "Si48", "bonds_angstrom": {"C44": 1.846, "C43": 1.856, "C34": 1.856}, "bond_angles_degrees": [111.5, 112.3, 112.4], "iao_charge": 0.88, "iao_charge_in_the_clean_stack": 1.06}, {"atom": "Si79", "bonds_angstrom": {"C65": 1.84, "C94": 1.843, "C66": 1.846}, "bond_angles_degrees": [113.1, 113.3, 113.7], "iao_charge": 0.93, "iao_charge_in_the_clean_stack": 1.07}, {"atom": "Si89", "bonds_angstrom": {"C104": 1.835, "C75": 1.845, "C73": 1.846}, "bond_angles_degrees": [112.9, 113.1, 114.6], "iao_charge": 0.94, "iao_charge_in_the_clean_stack": 1.07}, {"atom": "Si88", "bonds_angstrom": {"C103": 1.835, "C62": 1.841, "C72": 1.847}, "bond_angles_degrees": [112.8, 113.4, 114.7], "iao_charge": 0.95, "iao_charge_in_the_clean_stack": 1.07}], "distances_across_the_defect_angstrom": {"Si48–Si79": 3.19, "Si48–Si89": 3.19, "Si48–Si88": 3.23, "Si79–Si89": 3.3, "Si79–Si88": 3.31, "Si89–Si88": 3.32}, "largest_move_of_a_host_atom_angstrom": {"within 5 Å": 0.14, "beyond": 0.04}, "localised_orbitals": [{"eV": 1.99, "spin": "both", "filling": 0.0, "share_on_the_near_atoms": 0.68, "largest_shares": {"Si88": 0.2, "Si48": 0.17, "Si89": 0.05, "Si79": 0.04}}, {"eV": 2.09, "spin": "both", "filling": 0.0, "share_on_the_near_atoms": 0.71, "largest_shares": {"Si79": 0.21, "Si48": 0.11, "Si88": 0.1, "Si89": 0.06}}, {"eV": 2.14, "spin": "both", "filling": 0.0, "share_on_the_near_atoms": 0.73, "largest_shares": {"Si89": 0.26, "Si79": 0.12, "Si88": 0.08, "C73": 0.04}}], "included_correction_for_periodic_images_eV": 0.41, "near_atoms_angstrom": {"Si48": [0.0, 0.02, -1.94], "Si79": [1.82, 0.53, 0.63], "Si89": [-1.38, 1.33, 0.62], "Si88": [-0.47, -1.86, 0.65], "C43": [-0.44, -1.72, -2.42], "C104": [-1.27, 1.23, 2.45], "C94": [1.68, 0.48, 2.47], "C44": [-1.28, 1.24, -2.46], "C103": [-0.43, -1.71, 2.48], "C65": [2.97, -0.73, -0.04], "C66": [2.12, 2.22, -0.04], "C62": [0.86, -2.95, -0.01], "C73": [-3.0, 0.73, -0.05], "C34": [1.69, 0.5, -2.53], "C75": [-0.84, 2.97, -0.04], "C72": [-2.16, -2.21, -0.03], "Si109": [0.42, 1.73, 3.12]}}, "change of HSE06's formation energy in a cell of twice the area, eV": -0.07}, {"charge": "+1", "formation_energy_eV": {"HSE06": 3.16, "HISS": 3.28, "r²SCAN": 3.51}, "in_HSE06": {"net_spin_moment_mu_B": 1, "atoms": [{"atom": "Si48", "bonds_angstrom": {"C34": 1.861, "C44": 1.881, "C43": 1.894}, "bond_angles_degrees": [106.9, 110.7, 111.4], "iao_charge": 0.79, "iao_charge_in_the_clean_stack": 1.06}, {"atom": "Si79", "bonds_angstrom": {"C65": 1.857, "C66": 1.861, "C94": 1.902}, "bond_angles_degrees": [108.6, 109.9, 112.7], "iao_charge": 0.84, "iao_charge_in_the_clean_stack": 1.07}, {"atom": "Si89", "bonds_angstrom": {"C104": 1.844, "C73": 1.852, "C75": 1.895}, "bond_angles_degrees": [109.5, 111.3, 113.4], "iao_charge": 0.87, "iao_charge_in_the_clean_stack": 1.07}, {"atom": "Si88", "bonds_angstrom": {"C103": 1.849, "C72": 1.856, "C62": 1.896}, "bond_angles_degrees": [109.2, 111.0, 114.0], "iao_charge": 0.82, "iao_charge_in_the_clean_stack": 1.07}], "distances_across_the_defect_angstrom": {"Si48–Si79": 2.91, "Si89–Si88": 3.1, "Si48–Si89": 3.12, "Si48–Si88": 3.18, "Si79–Si89": 3.19, "Si79–Si88": 3.23}, "largest_move_of_a_host_atom_angstrom": {"within 5 Å": 0.13, "beyond": 0.05}, "hirshfeld_spins": {"Si88": 0.2, "Si48": 0.14, "Si89": 0.11, "Si79": 0.11}, "hyperfine_couplings_MHz": [{"atom": "Si88", "isotope": "Si-29", "isotropic": -174.7, "principal_values": [-229.4, -148.4, -146.2]}, {"atom": "Si48", "isotope": "Si-29", "isotropic": -137.8, "principal_values": [-171.7, -121.9, -119.6]}, {"atom": "Si79", "isotope": "Si-29", "isotropic": -114.1, "principal_values": [-138.2, -102.9, -101.4]}, {"atom": "Si89", "isotope": "Si-29", "isotropic": -59.4, "principal_values": [-84.7, -47.6, -45.9]}], "localised_orbitals": [{"eV": 1.06, "spin": "up", "filling": 1.0, "share_on_the_near_atoms": 0.78, "largest_shares": {"Si88": 0.17, "Si48": 0.13, "Si89": 0.11, "Si79": 0.1}}, {"eV": 2.25, "spin": "down", "filling": 0.0, "share_on_the_near_atoms": 0.73, "largest_shares": {"Si88": 0.14, "Si48": 0.13, "Si89": 0.13, "Si79": 0.09}}, {"eV": 2.51, "spin": "up", "filling": 0.0, "share_on_the_near_atoms": 0.74, "largest_shares": {"Si89": 0.23, "Si88": 0.17, "Si79": 0.06, "C75": 0.05}}, {"eV": 2.62, "spin": "up", "filling": 0.0, "share_on_the_near_atoms": 0.67, "largest_shares": {"Si79": 0.2, "Si48": 0.15, "C94": 0.05, "Si89": 0.04}}], "included_correction_for_periodic_images_eV": 0.11, "near_atoms_angstrom": {"Si48": [0.11, 0.06, -1.86], "Si79": [1.73, 0.52, 0.51], "Si89": [-1.37, 1.22, 0.63], "Si88": [-0.54, -1.77, 0.67], "C43": [-0.41, -1.69, -2.38], "C94": [1.65, 0.47, 2.41], "C44": [-1.24, 1.23, -2.44], "C62": [0.83, -2.91, 0.01], "C75": [-0.85, 2.92, -0.02], "C104": [-1.3, 1.22, 2.48], "C65": [2.98, -0.73, -0.06], "C103": [-0.46, -1.74, 2.52], "C66": [2.13, 2.25, -0.06], "C73": [-3.02, 0.72, -0.04], "C72": [-2.19, -2.24, -0.01], "C34": [1.75, 0.52, -2.59], "Si109": [0.4, 1.71, 3.1]}}, "change of HSE06's formation energy in a cell of twice the area, eV": -0.02, "higher_forms_without_the_electronic_search": {"r²SCAN": [{"eV_higher": 0.07, "net_spin_moment_mu_B": 1}]}}, {"charge": "0", "formation_energy_eV": {"HSE06": 4.83, "HISS": 5.34, "r²SCAN": 4.9}, "in_HSE06": {"net_spin_moment_mu_B": 0, "atoms": [{"atom": "Si48", "bonds_angstrom": {"C34": 1.864, "C44": 1.923, "C43": 1.934}, "bond_angles_degrees": [101.6, 109.4, 110.4], "iao_charge": 0.72, "iao_charge_in_the_clean_stack": 1.06}, {"atom": "Si79", "bonds_angstrom": {"C65": 1.868, "C66": 1.874, "C94": 1.974}, "bond_angles_degrees": [104.7, 106.0, 112.4], "iao_charge": 0.77, "iao_charge_in_the_clean_stack": 1.07}, {"atom": "Si89", "bonds_angstrom": {"C104": 1.861, "C73": 1.863, "C75": 1.987}, "bond_angles_degrees": [104.3, 106.3, 113.4], "iao_charge": 0.75, "iao_charge_in_the_clean_stack": 1.07}, {"atom": "Si88", "bonds_angstrom": {"C72": 1.866, "C103": 1.866, "C62": 1.976}, "bond_angles_degrees": [104.2, 106.2, 113.4], "iao_charge": 0.73, "iao_charge_in_the_clean_stack": 1.07}], "distances_across_the_defect_angstrom": {"Si48–Si79": 2.65, "Si89–Si88": 2.78, "Si48–Si89": 3.07, "Si79–Si89": 3.11, "Si48–Si88": 3.11, "Si79–Si88": 3.14}, "largest_move_of_a_host_atom_angstrom": {"within 5 Å": 0.24, "beyond": 0.11}, "localised_orbitals": [{"eV": 1.1, "spin": "both", "filling": 1.0, "share_on_the_near_atoms": 0.79, "largest_shares": {"Si88": 0.14, "Si89": 0.13, "Si48": 0.12, "Si79": 0.11}}, {"eV": 3.24, "spin": "both", "filling": 0.0, "share_on_the_near_atoms": 0.63, "largest_shares": {"Si89": 0.12, "Si79": 0.1, "Si88": 0.1, "Si48": 0.08}}, {"eV": 3.31, "spin": "both", "filling": 0.0, "share_on_the_near_atoms": 0.63, "largest_shares": {"Si79": 0.12, "Si88": 0.1, "Si89": 0.1, "Si48": 0.09}}], "included_correction_for_periodic_images_eV": 0.0, "near_atoms_angstrom": {"Si79": [1.68, 0.51, 0.38], "Si48": [0.21, 0.08, -1.78], "Si89": [-1.37, 1.05, 0.66], "Si88": [-0.61, -1.63, 0.68], "C94": [1.61, 0.46, 2.35], "C43": [-0.39, -1.66, -2.37], "C44": [-1.2, 1.22, -2.42], "C62": [0.79, -2.86, 0.03], "C75": [-0.85, 2.85, 0.0], "C65": [3.0, -0.73, -0.08], "C104": [-1.34, 1.22, 2.51], "C66": [2.15, 2.26, -0.08], "C103": [-0.49, -1.75, 2.54], "C73": [-3.06, 0.71, -0.03], "C72": [-2.22, -2.26, 0.0], "C34": [1.8, 0.54, -2.64], "Si109": [0.38, 1.7, 3.08]}}, "change of HSE06's formation energy in a cell of twice the area, eV": 0.0, "higher_forms_without_the_electronic_search": {"r²SCAN": [{"eV_higher": 0.11, "net_spin_moment_mu_B": 0}, {"eV_higher": 0.16, "net_spin_moment_mu_B": 0}]}}, {"charge": "−1", "formation_energy_eV": {"HSE06": 7.68, "HISS": 8.61, "r²SCAN": 7.26}, "in_HSE06": {"net_spin_moment_mu_B": 1, "atoms": [{"atom": "Si48", "bonds_angstrom": {"C34": 1.871, "C44": 1.935, "C43": 1.942, "Si79": 2.504}, "bond_angles_degrees": [87.7, 102.2, 109.0, 110.0, 122.4, 123.6], "iao_charge": 0.67, "iao_charge_in_the_clean_stack": 1.06}, {"atom": "Si79", "bonds_angstrom": {"C66": 1.948, "C65": 1.949, "C94": 2.025, "Si48": 2.504}, "bond_angles_degrees": [95.6, 95.8, 99.6, 100.8, 103.1, 154.2], "iao_charge": 0.73, "iao_charge_in_the_clean_stack": 1.07}, {"atom": "Si89", "bonds_angstrom": {"C104": 1.873, "C73": 1.915, "C75": 1.941}, "bond_angles_degrees": [106.2, 108.8, 109.3], "iao_charge": 0.63, "iao_charge_in_the_clean_stack": 1.07}, {"atom": "Si88", "bonds_angstrom": {"C103": 1.88, "C72": 1.916, "C62": 1.942}, "bond_angles_degrees": [106.5, 108.6, 109.0], "iao_charge": 0.6, "iao_charge_in_the_clean_stack": 1.07}], "distances_across_the_defect_angstrom": {"Si48–Si79": 2.5, "Si79–Si89": 2.82, "Si79–Si88": 2.85, "Si89–Si88": 2.98, "Si48–Si89": 3.09, "Si48–Si88": 3.12}, "new_bonds_angstrom": {"Si48–Si79": 2.5}, "largest_move_of_a_host_atom_angstrom": {"within 5 Å": 0.37, "beyond": 0.14}, "hirshfeld_spins": {"Si89": 0.2, "Si88": 0.18, "Si79": 0.12, "C75": 0.06}, "hyperfine_couplings_MHz": [{"atom": "Si89", "isotope": "Si-29", "isotropic": -319.4, "principal_values": [-377.1, -292.9, -288.1]}, {"atom": "Si88", "isotope": "Si-29", "isotropic": -310.9, "principal_values": [-363.5, -287.0, -282.4]}, {"atom": "C75", "isotope": "C-13", "isotropic": 40.6, "principal_values": [34.8, 35.0, 52.2]}, {"atom": "C62", "isotope": "C-13", "isotropic": 34.7, "principal_values": [29.3, 29.5, 45.2]}], "localised_orbitals": [{"eV": 1.74, "spin": "up", "filling": 1.0, "share_on_the_near_atoms": 0.79, "largest_shares": {"Si48": 0.16, "Si88": 0.14, "Si89": 0.11, "Si79": 0.1}}, {"eV": 1.94, "spin": "down", "filling": 1.0, "share_on_the_near_atoms": 0.79, "largest_shares": {"Si48": 0.15, "Si88": 0.15, "Si89": 0.12, "Si79": 0.09}}, {"eV": 2.25, "spin": "up", "filling": 1.0, "share_on_the_near_atoms": 0.8, "largest_shares": {"Si89": 0.19, "Si88": 0.17, "Si79": 0.11, "C75": 0.06}}, {"eV": 3.49, "spin": "down", "filling": 0.0, "share_on_the_near_atoms": 0.71, "largest_shares": {"Si89": 0.17, "Si88": 0.15, "Si79": 0.1, "C75": 0.05}}, {"eV": 3.83, "spin": "down", "filling": 0.0, "share_on_the_near_atoms": 0.43, "largest_shares": {"Si79": 0.11, "Si48": 0.06, "Si89": 0.04, "Si88": 0.04}}], "included_correction_for_periodic_images_eV": 0.09, "near_atoms_angstrom": {"Si79": [1.44, 0.43, 0.36], "Si48": [0.22, 0.08, -1.8], "Si89": [-1.26, 1.19, 0.66], "Si88": [-0.46, -1.68, 0.68], "C94": [1.59, 0.45, 2.38], "C43": [-0.38, -1.68, -2.38], "C44": [-1.2, 1.23, -2.43], "C65": [2.95, -0.73, -0.07], "C66": [2.1, 2.2, -0.08], "C73": [-2.99, 0.73, -0.02], "C62": [0.84, -2.97, 0.02], "C75": [-0.87, 2.97, -0.01], "C72": [-2.16, -2.22, 0.01], "C104": [-1.35, 1.25, 2.53], "C103": [-0.48, -1.77, 2.56], "C34": [1.81, 0.53, -2.68], "Si109": [0.38, 1.69, 3.1]}}, "change of HSE06's formation energy in a cell of twice the area, eV": 0.01, "higher_forms_without_the_electronic_search": {"r²SCAN": [{"eV_higher": 0.08, "net_spin_moment_mu_B": 1, "new_bonds_angstrom": {"Si79–Si89": 2.56}}]}}, {"charge": "−2", "formation_energy_eV": {"HSE06": 10.46, "HISS": 11.81, "r²SCAN": 9.65}, "in_HSE06": {"net_spin_moment_mu_B": 0, "atoms": [{"atom": "Si48", "bonds_angstrom": {"C34": 1.881, "C44": 1.932, "C43": 1.937, "Si79": 2.458}, "bond_angles_degrees": [93.2, 104.7, 108.8, 109.6, 118.9, 120.4], "iao_charge": 0.6, "iao_charge_in_the_clean_stack": 1.06}, {"atom": "Si79", "bonds_angstrom": {"C94": 2.101, "C66": 2.136, "C65": 2.157, "Si48": 2.458, "Si89": 2.472, "Si88": 2.483}, "iao_charge": 0.52, "iao_charge_in_the_clean_stack": 1.07}, {"atom": "Si89", "bonds_angstrom": {"C104": 1.892, "C75": 1.901, "C73": 1.971, "Si79": 2.472}, "bond_angles_degrees": [100.6, 101.2, 104.4, 105.1, 113.1, 132.4], "iao_charge": 0.62, "iao_charge_in_the_clean_stack": 1.07}, {"atom": "Si88", "bonds_angstrom": {"C103": 1.897, "C62": 1.901, "C72": 1.97, "Si79": 2.483}, "bond_angles_degrees": [100.6, 100.9, 104.6, 105.8, 112.4, 132.3], "iao_charge": 0.61, "iao_charge_in_the_clean_stack": 1.07}], "distances_across_the_defect_angstrom": {"Si48–Si79": 2.46, "Si79–Si89": 2.47, "Si79–Si88": 2.48, "Si48–Si89": 3.09, "Si48–Si88": 3.12, "Si89–Si88": 3.12}, "new_bonds_angstrom": {"Si48–Si79": 2.46, "Si79–Si88": 2.48, "Si79–Si89": 2.47}, "largest_move_of_a_host_atom_angstrom": {"within 5 Å": 0.65, "beyond": 0.13}, "localised_orbitals": [{"eV": 2.17, "spin": "both", "filling": 1.0, "share_on_the_near_atoms": 0.78, "largest_shares": {"Si48": 0.2, "Si79": 0.12, "Si88": 0.1, "C94": 0.08}}, {"eV": 2.33, "spin": "both", "filling": 1.0, "share_on_the_near_atoms": 0.79, "largest_shares": {"Si89": 0.17, "Si88": 0.13, "Si79": 0.13, "C65": 0.08}}], "included_correction_for_periodic_images_eV": 0.38, "near_atoms_angstrom": {"Si79": [1.11, 0.33, 0.42], "Si48": [0.17, 0.06, -1.84], "Si89": [-1.15, 1.3, 0.67], "Si88": [-0.3, -1.71, 0.68], "C94": [1.6, 0.45, 2.45], "C43": [-0.38, -1.7, -2.42], "C66": [2.07, 2.17, -0.07], "C65": [2.92, -0.74, -0.06], "C73": [-2.92, 0.75, -0.01], "C72": [-2.09, -2.18, 0.01], "C44": [-1.22, 1.24, -2.47], "C104": [-1.34, 1.26, 2.55], "C62": [0.88, -3.04, 0.01], "C103": [-0.47, -1.78, 2.57], "C75": [-0.88, 3.05, -0.03], "C34": [1.79, 0.52, -2.68], "Si109": [0.39, 1.69, 3.12]}}, "change of HSE06's formation energy in a cell of twice the area, eV": -0.05, "higher_forms_without_the_electronic_search": {"r²SCAN": [{"eV_higher": 0.17, "net_spin_moment_mu_B": 0, "new_bonds_angstrom": {"Si48–Si88": 2.48, "Si79–Si88": 2.45, "Si88–Si89": 2.45}}]}}], "to_add_to_HSE06's_formation_energies_eV": {"with C from 4H-SiC that is in equilibrium with the element Si": -0.55}, "charges_tried_and_not_held": {"r²SCAN": {"+4": "a hole lay in the stack's own filled states, wholly or in part", "+3": "a hole lay in the stack's own filled states, wholly or in part", "−3": "the charge or a change of bonds went elsewhere in the stack", "−4": "the charge or a change of bonds went elsewhere in the stack"}}, "agreement_of_the_functionals": {"formation_energies_of_one_sign": "5 of 5"}, "run_times": ["r²SCAN relaxation in our DFT code, 58 runs (284 to 285 atoms): 49 to 1,274 s each on 16 vCPUs (AMD EPYC, AMD EPYC 9755, Intel Xeon, Intel Xeon 6975P-C).", "search of the defect's forms with the learned potential PET-MAD, 2 runs (284 atoms): 444 to 610 s each on 16 vCPUs (Intel Xeon).", "r²SCAN single point with a search for lower states in our DFT code, 6 runs (284 to 285 atoms): 80 to 1,008 s each on 16 vCPUs (AMD EPYC, Intel Xeon).", "r²SCAN rough single points on the proposed forms in our DFT code, 4 runs (284 atoms): 83 to 106 s each on 16 vCPUs (AMD EPYC, AMD EPYC 9755, Intel Xeon).", "relaxations with a learned potential, and not DFT, 10 runs (284 atoms): 6 to 14 s each on one shared H100.", "HSE06 relaxation in our DFT code, 6 runs (284 to 285 atoms): 221 to 648 s each on 16 vCPUs (AMD EPYC, Intel Xeon 6975P-C).", "HSE06 single point with a search for lower states in our DFT code (285 atoms): 33 s on one H200.", "HSE06 single point with a search for lower states in our DFT code, 13 runs (284 atoms): 478 to 1,979 s each on 32 vCPUs (AMD EPYC, AMD EPYC 9755, Intel Xeon).", "HISS single point with a search for lower states in our DFT code, 5 runs (284 atoms): 509 to 1,439 s each on 32 vCPUs (AMD EPYC, AMD EPYC 9755, Intel Xeon).", "HISS single point with a search for lower states in our DFT code (285 atoms): 75 s on one H200.", "TASK single point with a search for lower states in our DFT code, 6 runs (284 to 285 atoms): 85 to 442 s each on 16 vCPUs (AMD EPYC, Intel Xeon).", "HSE06 relaxation in our DFT code, 3 runs (569 to 570 atoms): 29 to 62 s each on one H100.", "HSE06 relaxation in our DFT code, 3 runs (569 atoms): 755 to 932 s each on 32 vCPUs (AMD EPYC, Intel Xeon)."]}